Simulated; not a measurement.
{"formula": "C9H8MnO6", "space_group": "P2_1", "property": "altermagnetism and spin splitting", "method": {"name": "r²SCAN+rVV10", "program": "dft", "known_error": "Its classing of a given order agreed with a second analysis for all 137 antiferromagnets in our tests, so it is as sure as the calculated order and structure."}, "notes": ["In the calculated order, spins are opposed in all of the Mn–Mn pairs at 5.07 Å and in none at 5.24 Å. The real crystal's pattern can be another.", "The remaining notes are on the crystal's structure and ground state.", "Without a U, the gap in r²SCAN+rVV10 of a compound with moments on an open d shell can be several times too narrow.", "r²SCAN+rVV10 can choose the wrong magnetic order, or give one to a crystal that really has none."], "structure": {"cell": {"a": 5.068, "b": 9.323, "c": 9.577, "beta": 87.67}, "sites": [["Mn", "2a", 0.2191, 0.0066, 0.4474], ["H", "2a", 0.0286, 0.7923, 0.6107], ["H", "2a", 0.1215, 0.6836, 0.033], ["H", "2a", 0.2197, 0.3625, 0.4519], ["H", "2a", 0.1715, 0.6187, 0.2742], ["H", "2a", 0.1629, 0.2213, 0.1626], ["H", "2a", 0.4061, 0.7127, 0.1648], ["H", "2a", 0.4367, 0.0571, 0.0643], ["H", "2a", 0.4879, 0.9081, 0.8493], ["C", "2a", 0.0219, 0.2692, 0.9603], ["C", "2a", 0.0423, 0.3576, 0.8428], ["C", "2a", 0.1856, 0.2894, 0.0713], ["C", "2a", 0.239, 0.4644, 0.8343], ["C", "2a", 0.2863, 0.5657, 0.7151], ["C", "2a", 0.289, 0.7169, 0.2632], ["C", "2a", 0.3819, 0.3935, 0.0647], ["C", "2a", 0.4089, 0.4771, 0.9455], ["C", "2a", 0.4852, 0.7247, 0.3778], ["O", "2a", 0.046, 0.385, 0.4151], ["O", "2a", 0.095, 0.6051, 0.6415], ["O", "2a", 0.1204, 0.8403, 0.2668], ["O", "2a", 0.3633, 0.1188, 0.6165], ["O", "2a", 0.5167, 0.6127, 0.6943], ["O", "2a", 0.5077, 0.3344, 0.5453]], "relaxed_in": "r²SCAN+rVV10", "starting_structure": "a measured one from the Crystallography Open Database"}, "values": {"is_altermagnet": false, "largest_spin_moment_within_a_sphere_μB": 4.09, "best_other_order_less_best_altermagnet_meV_per_magnetic_atom": -8.3}, "ground_state": {"method": "r²SCAN+rVV10", "program": "dft", "energy_above_hull_meV_per_atom": 181, "magnetic_order": "antiferromagnetic"}, "notes_on_the_results": {"notes": ["It isn't an altermagnet, since a translation takes one spin's atoms to the other's, which makes the two spins' bands the same at every k-point. Of the orders that were searched, the best altermagnet lies 8.3 meV per Mn higher. That compares the best order of each sort on the structure and k-points of the search's rougher runs, and so leaves out what each gains by relaxing.", "The remaining notes are on the crystal's structure and ground state.", "Its volume ends 8% smaller than in the measured structure from which it began. The calculation leaves out thermal and zero-point expansion."]}}